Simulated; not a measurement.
{"formula": "SbO2F", "space_group": "Cc", "property": "point defect", "of": {"defect": "interstitial O"}, "method": {"name": "HSE06 supercell at one k-point, with the atoms held where r²SCAN left them after a search in PBEsol, and corrected for its size", "program": "VASP 6.6.1, with our DFT code for the band gap and the permittivities, and pydefect 0.10.1 for the correction"}, "notes": ["Charges from +2 to −2 were calculated, in a supercell of 64 atoms whose images lie 10.1 Å apart. There, at one mean-value k-point, away from Γ, VASP relaxed 37 defect structures with PBEsol, and then, with r²SCAN, the best at each charge that the defect held. A relaxation stops, often at its first step in the second functional, once it is predicted to gain under 4 meV more in the first or 8 meV in the second, and that gain is counted. One that runs out of steps may have up to 50 meV left. The size correction (after Kumagai and Oba) uses a static permittivity of 8.8 to 14.1 by axis.", "VASP then ran HSE06 on six of the defect's structures and on the perfect cell, with the atoms held. Those are the states that were stable in r²SCAN or might become so, and the hybrid hasn't tested any other charge. The valence-band top is the perfect cell's highest level, moved by r²SCAN's step from its k-point to the true top, and the gap of 3.2 eV is HSE06's by our DFT code. These values leave out spin–orbit coupling, which hardly changes the ground state's gap.", "Only its likeliest places were calculated, so a lower one may have been missed. Only the nearest neighbours are listed, so longer bonds may be left out.", "The remaining notes are on the crystal's structure and ground state.", "The gap in r²SCAN is typically 20 to 30% too narrow, by our tests."], "caution": "Some of these results are doubtful; see the notes after them.", "values": {"host_band_gap_eV": 3.23, "stable_charges": [2, 0, -2], "transition_levels": [{"charges": "+2/0", "above_valence_band_eV": 1.74, "below_conduction_band_eV": 1.5}, {"charges": "0/-2", "above_valence_band_eV": 2.52, "below_conduction_band_eV": 0.72}]}, "structure": {"cell": {"a": 8.618, "b": 5.17, "c": 5.468, "beta": 124.58}, "sites": [["Sb", "4a", 0, 0.2185, 0], ["O", "4a", 0.0665, 0.0781, 0.7489], ["O", "4a", 0.2403, 0.3804, 0.2622], ["F", "4a", 0.4315, 0.0559, 0.7495]], "relaxed_in": "r²SCAN", "starting_structure": "a calculated one from the Materials Project"}, "ground_state": {"method": "r²SCAN", "program": "our DFT code", "energy_above_hull_meV_per_atom": 24, "magnetic_order": "none"}, "notes_on_the_results": {"notes": ["As the Fermi level rises through the gap, the defect's charge goes from +2 to 0, then −2. (+2/0) lies 1.74 eV above the valence-band top and 1.50 eV below the conduction-band bottom. It takes more than one electron at once (negative U), and there the charge +1 lies 0.22 eV higher. (0/−2) lies 2.52 eV above the valence-band top and 0.72 eV below the conduction-band bottom. It takes more than one electron at once (negative U), and there the charge −1 lies 0.87 eV higher.", "At a charge of −2, it has 2 Sb at 1.97 Å, and one F atom has moved 3.3 Å away from it. At a charge of 0, it has 1 O at 1.41 Å, and one O atom has moved 0.8 Å away from it. At a charge of +2, it has 2 O at 1.39 to 1.53 Å.", "At a charge of +2, HSE06 leaves a force of 1.2 eV/Å, net of any in the perfect cell, on an atom, so that state might gain up to some tenths of an eV by relaxing.", "At charges of +2, 0 and −2, eleven of the structures began with this O exchanged with a nearby F. Low-lying results were relaxed at neighbouring charges too. The promising ones were relaxed with r²SCAN too, and were to count only where they lay over 0.05 eV below the best other structure. In VASP's runs with r²SCAN, those led to a lower structure than the rest of the search did, by 0.08 eV at −1 and 0.99 eV at −2. At −1 the hybrid was run both on the best of those structures and on the best other one, and took the lower by its own energies. At −1 that is the other one, from the rest of the search, which isn't r²SCAN's choice. At −2 this O has taken the place of one F, and lies 0.17 Å from that site. So the defect is there really O on F's site, with an interstitial F 3.11 Å away. At −2 that F has 2 Sb at 2.05 to 2.15 Å, 1 F at 2.18 Å and 2 O at 2.36 Å. No barrier between the forms was calculated, so a higher one may persist, with other levels. Not every stable charge has that form, and a level between two forms holds only in equilibrium, since the atoms have to change places. At −1 a structure with this O on F's site and one with it as an ordinary interstitial are about equally low, so which of them the defect takes is uncertain. Once this O has the site of one F, and that atom lies about 3.2 Å away or more, the two are taken as separate defects, and aren't counted here. Those may together cost less.", "HSE06 often makes so wide a gap too narrow, by a few tenths of an eV or, in the widest, by over 2 eV, so levels may lie further from one edge or both than is given, and one just inside the true gap may be missed.", "The remaining notes are on the crystal's structure and ground state.", "The crystal lies 24 meV per atom above another structure of this formula, one from our own calculations in space group P2_1/c, whose strongest bonds, judged by their lengths, form layers."], "on_the_method": {"known_error": "This sort of defect wasn't checked systematically, but donors' levels deeper than 0.1 eV were 0.3 eV from measured ones on average, and anion vacancies' 0.5 eV."}}, "run_times": {"this_property": ["Our DFT code, r²SCAN single point (8 atoms, 100 k-points): 8 s on 4 vCPUs (Intel Xeon 6975P-C).", "Our DFT code, HSE06 single point with band energies (8 atoms, 100 k-points, bands at 2 k-points): 24 s on 16 vCPUs (Intel Xeon).", "Our DFT code, r²SCAN single point with band energies (8 atoms, 196 k-points, bands at 4 k-points): 11 s on 4 vCPUs (Intel Xeon).", "Our DFT code, r²SCAN DFPT Γ-point phonons, permittivity and Born charges with their ground state (8 atoms, 144 k-points, further k-points of its own for the field's response): 36 s on 16 vCPUs (Intel Xeon).", "pydefect, finite-size charge corrections, 34 runs: 2 to 4 s each on 4 vCPUs, summing to 92 s.", "Its runs, timed or not, include those on the perfect crystal, and the semilocal search for the defect's structures."]}}